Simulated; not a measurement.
{"formula": "Pt2AgAu9", "space_group": "P4/mmm", "property": "optical response and colour of a metal", "method": {"name": "r²SCAN", "program": "dft", "known_error": "In our tests on 21 metals, its reflectance near 633 nm missed the measured one by 4 percentage points in the median, but by 19 to 28 in copper, TiN and AuAl₂, and in an earlier test by 38 in VN."}, "notes": ["The spectrum is that of independent particles, without local fields or spin–orbit coupling. The free electrons' damping isn't calculated, but taken as 0.1 eV. The transitions between bands are smeared by 0.1 eV, and their lifetimes, which would smooth peaks and dips, are left out.", "A reflectance is a flat surface's at normal incidence, and the colour is that of its mirror reflection in daylight. They and ε are means over polarisations. The film is free-standing and has that mean ε, and the sunlight is AM1.5G. The sphere is far smaller than the wavelength, and a value for a range is a mean over photon energy.", "r²SCAN puts the filled d bands of Au too high, so any transitions from them begin too low, in a true metal by some tenths of an eV.", "The lowest plasmon is taken as the first energy at which ε₁ rises through zero with an ε₂ under 2, or under 5 if that zero is sharp. The strongest peak of energy loss can lie far higher. Over 8 eV ε₁ often grazes zero, so the plasmon can be many eV wide, and another zero could have counted. Its energy hasn't been tested against measurement."], "structure": {"cell": {"a": 4.105, "c": 12.165}, "sites": [["Pt", "2g", 0, 0, 0.3354], ["Ag", "1a", 0, 0, 0], ["Au", "1c", 0.5, 0.5, 0], ["Au", "2e", 0, 0.5, 0.5], ["Au", "2h", 0.5, 0.5, 0.3342], ["Au", "4i", 0, 0.5, 0.1693]], "relaxed_in": "r²SCAN", "starting_structure": "a calculated one from the Alexandria database"}, "values": {"unscreened_plasma_energy_of_free_electrons_eV": 6.5, "least_unscreened_plasma_energy_over_polarisations_eV": 6.43, "polarisation_of_plasmon_and_onset": "none, as they are those of the mean ε", "lowest_plasmon_eV": 23.45, "interband_onset_eV": null, "reflectance_percent": {"450 nm": 57, "550 nm": 58, "633 nm": 61, "650 nm": 63}, "permittivity_at_633_nm": {"ε1": -7.5, "ε2": 13}, "interband_ε2": {"0.5 eV": 46, "0.75 eV": 37, "1 eV": 25, "1.25 eV": 19, "1.5 eV": 16, "2 eV": 13, "3 eV": 8.5, "5 eV": 5.3}, "plasmonic_quality_−ε1/ε2_at_633_nm": 0.56, "colour_CIELAB": {"L*": 81, "a*": 1, "b*": 2, "C*": 2}, "sunlight_absorbed_by_an_opaque_piece_percent": 30, "daylight_through_a_10_nm_film_percent": 30, "width_of_hyperbolic_range_eV": 0.0, "absorption_of_a_small_sphere_in_water_um2_per_um3": {"400 to 700 nm": 22, "700 to 1350 nm": 4.4}, "mean_interband_ε2_from_800_to_2500_nm": 28}, "ground_state": {"method": "r²SCAN", "program": "dft", "energy_above_hull_meV_per_atom": 20, "magnetic_order": "none"}, "notes_on_the_results": {"notes": ["The free electrons' plasma energy is 6.50 eV (6.4 across c and 6.6 along c). The mean ε₁ first rises through zero at 5.33 eV, but with an ε₂ of 4.9 that is too damped to count as a plasmon. With such a loss a zero counts only if its width is under a fifth of its energy, and this one's width is more than that energy. The lowest zero that is sharp, or has little loss, is the plasmon at 23.45 eV.", "The mean ε₂ of the transitions between bands is already over 1 at 0.3 eV, the lowest energy that is looked at, so no onset is given. A clear window, in which it stays under 1 just above the plasmon, is looked for only where the plasmon lies under 5 eV.", "At 633 nm, depending on the polarisation, it reflects 62% across c and 59% along c, a contrast of 3 points.", "The absorption of a small sphere of it in water has no strong, clear peak between 0.5 and 5 eV, but rises to 72 μm² per μm³ by 5 eV. The sphere's plasmon needs ε₁ near −3.5 and a small ε₂.", "From 5.26 eV to 5.36 eV, ε₁ is negative for one polarisation and positive for another. But to count as hyperbolic it has to be larger in size than ε₂ in both, and no such range is 0.05 eV wide. Within that stretch it comes nearest at 5.31 eV, where ε is −0.05 + 5.0i across c and 0.05 + 4.7i along c."]}, "run_times": {"this_property": ["r²SCAN single point with independent-particle optics (12 atoms, 288 k-points, 187 bands, k·p interpolation between the k-points): 2.9 min on 4 vCPUs (AMD EPYC)."]}}